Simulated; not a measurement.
{"step": "CH3OH* → CH3* + OH*", "covered_by": "(MeCp)*, 3 in the cell, or 1.6 a nm²", "abbreviations": {"MeCp": "methylcyclopentadienyl, C6H7"}, "face": "Ir(211)", "about": "Part of a network of reactions for the thermal atomic layer deposition of Ir on itself. The slab was cut from the crystal at rev-vdW-DF2's lattice (a = 3.859 Å), and is 8.5 Å thick, with its lowest 50% of atoms held. It has (111) terraces three atoms wide, between (100) steps. In rev-vdW-DF2's tests of this slab with Cl, CO and an adatom, a finer k-mesh than the energies' moved an energy of adsorption by up to 0.008 eV (0.4%), a wider cell (where the site was the same) by 0.009 eV (0.5%), and more held layers by 0.02 eV (1.2%), where the percentages are of those energies' mean size.", "method": "Plane-wave PAW DFT in our DFT code. rev-vdW-DF2 made the structures and vibrations, from starts that learned potentials proposed, and r²SCAN+rVV10, optB88-vdW and RPBE are single points on those structures. optB88-vdW is close kin to rev-vdW-DF2, so their agreement shows little. RPBE has no dispersion, so it binds large fragments too weakly, to the slab and to each other. A star marks what is adsorbed. Energies are electronic, with no zero-point energy unless they say so. PET-MAD ran with D3 dispersion. The slab is Ir120, with its lowest 60 atoms held, in a cell of 1.82 nm² by 25 Å, with a dipole correction. Its k-mesh is 2×2 shifted for structures and 2×2 shifted for energies, which are extrapolated from a Gaussian smearing of 0.2 eV. Each energy had a search for lower electronic states. rev-vdW-DF2's also tested for a magnet, and the other methods have spin only where it found one. In a bond or a structure the slab's atoms are marked (s) and the layer's (l), and z is from the slab's highest atom under the layer alone. Atoms count as bonded within 1.22 times the sum of their covalent radii plus 0.1 Å, and hollows of different stacking aren't told apart. Wavenumbers are with the slab held still, so by the reduced mass the stretch of a bond to one of its atoms is too low, by up to about half where that atom is much the lighter. The layer is held still too, so the stretch of a heavy atom's bond to one of its light atoms can be several times too low. The layer's copies are spectators, and whatever the equation names is added to them. Every structure has that same count, which stay whole on the slab but are arranged anew, and its energy is taken against the layer alone, as its own search arranged it, which needn't be the lowest way. What is added can squeeze the spectators into the rest of a small cell, which can cost more than on a wide face at this coverage. Only a metal atom that is added, bare or in a complex, may bond to spectators, and not if one of its ligands is their like. Any other bond to one counts as another species, and so as another step. Whether such a layer would form, or last at a process's temperature, isn't tested here. Each reactant and product is at its lowest found, in a cell of its own with the whole layer.", "the_layer_alone_in_rev-vdW-DF2": {"copies_by_their_bonds": {"C to 1 Ir (×5)": 2, "C to 1 Ir (×4)": 1}}, "search": "The learned potential PET-MAD began 18 scans and 40 guesses with the bonds half made, tried tops in 112 further arrangements of the spectators, and refined the lowest. DFT tried 3 of its lowest paths, and a lower one may exist. Moves between sites, of the spectators too, are taken to be faster than the step.", "known_errors": ["Against 15 barriers of small molecules on Ru, Rh, Ir and NiAl, derived from measurements (three are those of functionals that match molecular beams, one of them RPBE), the mean absolute error was 0.41 eV (46% of the mean size) in rev-vdW-DF2, 0.50 (55%) in r²SCAN+rVV10, 0.35 (39%) in optB88-vdW and 0.16 (18%) in RPBE. On average rev-vdW-DF2 put the 7 from the gas 0.56 eV (77%) too low, the 5 splittings on the surface 0.29 eV (31%) too low and the 3 recombinations 0.28 eV (22%) too high. In rev-vdW-DF2, 29 differences between them of over 0.2 eV (0.87 on average) were 58% off, and 86% had the right sign. So rev-vdW-DF2 missed our pass mark (0.2 eV and 25%, with differences under 50% off and 85% right in sign). RPBE met it. Trends between faces are barely tested. No measured case had a halogen, a precursor or a large ligand, or was on Mo or a silicide.", "That check is of clean faces. Among spectators only two values were checked, water's binding among O on Ru and CO's barrier to burning among O on Rh (with 0.44 of a layer, against the measured 0.5), and the mean absolute error was 0.18 eV (20% of the mean size) in rev-vdW-DF2, 0.33 (37%) in r²SCAN+rVV10, 0.18 (21%) in optB88-vdW and 0.27 (30%) in RPBE. These are too few for a pass.", "A lower arrangement may exist. A fragment that is no step's reactant has seldom had such a start.", "Of 161 random states and tops on covered faces, a search twice as long from another seed found one lower by over 0.1 eV for 29 (18%), by 1.12 eV at most, and only a higher one for 25. It found one for 1 of the 2 that had none.", "In 14 random cases with no spin in the narrower cells, VASP's r²SCAN+rVV10 gave the saddles' heights over their two ends within 0.008 eV of this program's on average (1.0% of their mean size), and 0.04 eV at worst."], "outcome": "The top is a saddle that was converged on DFT's forces, with a negative curvature along its mode. DFT relaxations from its two sides gave the structures before and after it. Those could stop at 0.05 eV/Å, so either may be a shelf and no true minimum.", "top_above_the_reactants_eV": {"covered": {"rev-vdW-DF2": 1.46, "r²SCAN+rVV10": 1.54, "optB88-vdW": 1.47, "RPBE": 1.56, "range": "0.10 eV, 7% of their mean size (0.08 eV without RPBE)"}, "clean": {"rev-vdW-DF2": 1.47, "r²SCAN+rVV10": 1.6, "optB88-vdW": 1.44, "RPBE": 1.6}}, "top_above_the_free_molecule_eV": {"covered": {"rev-vdW-DF2": 0.67, "r²SCAN+rVV10": 0.57, "optB88-vdW": 0.65, "RPBE": 1.49, "range": "0.92 eV, 109% of their mean size (0.10 eV without RPBE)", "signs": "agree"}, "clean": {"rev-vdW-DF2": 0.55, "r²SCAN+rVV10": 0.49, "optB88-vdW": 0.51, "RPBE": 1.33}}, "top_above_the_products_eV": {"covered": {"rev-vdW-DF2": 2.6, "r²SCAN+rVV10": 2.88, "optB88-vdW": 2.54, "RPBE": 2.64, "range": "0.34 eV, 13% of their mean size (0.34 eV without RPBE)"}, "clean": {"rev-vdW-DF2": 2.66, "r²SCAN+rVV10": 2.98, "optB88-vdW": 2.55, "RPBE": 2.72}}, "reaction_energy_eV": {"covered": {"rev-vdW-DF2": -1.14, "r²SCAN+rVV10": -1.34, "optB88-vdW": -1.06, "RPBE": -1.08, "range": "0.28 eV, 24% of their mean size (0.28 eV without RPBE)", "signs": "agree"}, "clean": {"rev-vdW-DF2": -1.19, "r²SCAN+rVV10": -1.38, "optB88-vdW": -1.12, "RPBE": -1.12}}, "rise_of_the_top_from_the_clean_face_eV": {"rev-vdW-DF2": 0.11, "r²SCAN+rVV10": 0.08, "optB88-vdW": 0.14, "RPBE": 0.16, "range": "0.08 eV, 65% of their mean size (0.06 eV without RPBE)", "signs": "agree"}, "rates": {"about": "By transition-state theory, at kT/h over the highest in free energy of the top and the two sides, with no tunnelling, diffusion or count of equivalent paths. Where two fragments meet, a constant is per site, and is to be multiplied by both coverages. The adsorbate's atoms vibrate harmonically on a rigid slab, with imaginary modes and those under 50 cm⁻¹ raised to that, which understates the entropy of what is loosely bound. They leave out the layer's own vibrations and the entropy of its arrangements.", "°C": [200, 300, 400], "forward": {"rev-vdW-DF2_zero_point_change_to_the_top_eV": -0.12, "rev-vdW-DF2_prefactor_over_the_top_at_300_°C_per_s": "3.6e+12", "log10_rate_constant_per_s": {"rev-vdW-DF2": [-1.8, 0.8, 2.6], "r²SCAN+rVV10": [-2.7, 0.1, 2.0], "optB88-vdW": [-1.9, 0.6, 2.5], "RPBE": [-2.8, -0.1, 1.9], "range": [1.0, 0.9, 0.7], "range_without_RPBE": [0.9, 0.7, 0.6]}}, "backward": {"rev-vdW-DF2_zero_point_change_to_the_top_eV": 0.01, "rev-vdW-DF2_prefactor_over_the_top_at_300_°C_per_s": "1.2e+13", "log10_rate_constant_per_s": {"rev-vdW-DF2": [-14.8, -9.9, -6.4], "r²SCAN+rVV10": [-17.8, -12.4, -8.6], "optB88-vdW": [-14.1, -9.4, -6.0], "RPBE": [-15.2, -10.3, -6.8], "range": [3.7, 3.0, 2.6], "range_without_RPBE": [3.7, 3.0, 2.6]}}, "from_the_gas": {"about": "Of an ideal gas that is trapped at every collision, and then either leaves or takes this step, on 15 sites a nm². It assumes a free way to where the path begins, which may be a ready hole in the layer, so the real chance may be orders of magnitude lower.", "collisions_per_site_and_s_at_10_Pa": [14000.0, 13000.0, 12000.0], "log10_chance_per_collision_if_the_way_in_is_free": {"rev-vdW-DF2": [-10.4, -9.1, -8.2], "r²SCAN+rVV10": [-9.3, -8.3, -7.4], "optB88-vdW": [-10.2, -8.9, -8.0], "RPBE": [-19.1, -16.3, -14.3], "range": [9.8, 8.0, 6.9], "range_without_RPBE": [1.1, 0.8, 0.8]}}}, "in_rev-vdW-DF2": {"apart": {"CH3OH*": "O to 1 Ir", "CH3*": "C to 2 Ir; H to 1 Ir", "OH*": "O to 2 Ir"}, "along_the_path": {"before": {"eV_against_the_top_on_the_structures_mesh": -1.43, "parting_C1–O5_Å": 1.46, "bonded": "O to 1 Ir"}, "top": {"eV_against_the_top_on_the_structures_mesh": 0.0, "parting_C1–O5_Å": 1.85, "bonded": "C to 1 Ir; O to 1 Ir"}, "after": {"eV_against_the_top_on_the_structures_mesh": -1.32, "parting_C1–O5_Å": 2.61, "bonded": "C to 1 Ir; O to 1 Ir"}}, "at_the_top": {"bonds_to_the_slab_Å": {"C1–Ir(s)": [2.37], "O5–Ir(s)": [2.13]}, "own_bonds_Å": {"C1–H2": 1.09, "C1–H3": 1.09, "C1–H4": 1.12, "O5–H6": 0.98}, "bader_charge_e": -0.12, "bader_charges_e": {"C1": 0.04, "H2": 0.05, "H3": 0.05, "H4": 0.09, "O5": -0.89, "H6": 0.54}, "work_function_eV": {"the_layer_alone": 4.12, "with_it": 3.99}, "wavenumbers_cm-1": "595i 92 122 143 209 219 389 676 741 835 935 1184 1331 1351 2611 3034 3128 3503", "to_the_nearest_spectators_Å": ["O5–H(l) 2.38", "H6–C(l) 3.02", "H2–H(l) 4.99"], "structure_Å": "C1 0.00 0.00 1.90; H2 -0.07 0.96 2.42; H3 0.29 -0.84 2.53; H4 0.67 0.09 1.01; O5 -1.80 -0.42 2.06; H6 -2.22 0.46 2.13; Ir(s) -1.32 -0.44 -0.02; H(l) -2.45 -2.71 2.11; C(l) -5.22 0.16 2.24; H(l) 2.73 5.08 2.11"}}, "notes": ["Some of the clean face's values are from a cell of another width."], "run_times": ["a search for a fragment's layers with the learned potential PET-MAD (224 atoms): 5,634 s on 16 vCPUs (AMD EPYC).", "anneals by molecular dynamics, and relaxations with a learned potential, and not DFT (159 atoms): 67 s on one shared H100.", "relaxations with a learned potential, and not DFT (159 atoms): 1 s on one shared H100.", "rev-vdW-DF2 relaxation of a slab in our DFT code, 4 runs (159 atoms): 487 to 920 s each on 16 vCPUs (AMD EPYC).", "rev-vdW-DF2 single point on a slab in our DFT code, with a search for lower electronic states, 4 runs (159 to 165 atoms): 77 to 1,002 s each on 16 vCPUs (AMD EPYC, Intel Xeon).", "a search for a fragment's poses with the learned potential PET-MAD (126 atoms): 439 s on 16 vCPUs (AMD EPYC).", "a search for a step's saddles with the learned potential PET-MAD, 2 runs (126 to 165 atoms): 4,474 to 5,975 s each on 16 vCPUs (Intel Xeon).", "a search for a fragment's poses among spectators with the learned potential PET-MAD (165 atoms): 688 s on 16 vCPUs (AMD EPYC).", "rev-vdW-DF2 search for a saddle and its ends in our DFT code, with the learned potential PET-MAD choosing the steps (165 atoms): 7,573 s on 16 vCPUs (Intel Xeon).", "r²SCAN+rVV10 single point on a slab in our DFT code, with a search for lower electronic states, 2 runs (159 to 165 atoms): 339 to 830 s each on 16 vCPUs (AMD EPYC, Intel Xeon).", "optB88-vdW single point on a slab in our DFT code, with a search for lower electronic states, 2 runs (159 to 165 atoms): 210 to 225 s each on 16 vCPUs (Intel Xeon).", "RPBE single point on a slab in our DFT code, with a search for lower electronic states, 2 runs (159 to 165 atoms): 69 to 82 s each on 16 vCPUs (AMD EPYC).", "rev-vdW-DF2 force constants of an adsorbate by finite differences in our DFT code (165 atoms): 3,732 s on 16 vCPUs (Intel Xeon)."]}